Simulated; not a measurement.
{"formula": "C15H12CoN6O3", "space_group": "P-1", "property": "magnetic ground state among collinear orders", "method": {"name": "r²SCAN+rVV10", "program": "dft", "known_error": "On insulators without a U in our tests, it told rightly whether a magnet has a net moment or is an antiferromagnet in 124 of 135, missed measured ordered moments by 0.4 μB on average, and gave an order to 9 of 22 that really have none. Its competing phases and elements may have used any of our builds. Put on one zero, their energies agreed within 0.13 meV per atom in nine of ten, but about one magnetic run in fifty ended in another state."}, "notes": ["The moments are spins alone, and a site's is that within a sphere whose radius is about 0.4 of its atom's shortest bond.", "A label such as Co1 counts that element's sites, in the structure's order.", "Without a U, the gap in r²SCAN+rVV10 of a compound with moments on an open d shell can be several times too narrow."], "caution": "Some of these results are doubtful; see the notes after them.", "structure": {"cell": {"a": 7.628, "b": 8.645, "c": 12.262, "alpha": 88.54, "beta": 82.25, "gamma": 87.67}, "sites": [["Co", "1a", 0, 0, 0], ["Co", "1g", 0, 0.5, 0.5], ["C", "2i", 0.032, 0.3635, 0.2635], ["C", "2i", 0.0842, 0.1523, 0.5755], ["C", "2i", 0.1271, 0.0175, 0.7423], ["C", "2i", 0.1628, 0.6967, 0.1024], ["C", "2i", 0.1549, 0.023, 0.6271], ["C", "2i", 0.2728, 0.9142, 0.5706], ["C", "2i", 0.3096, 0.2283, 0.9752], ["C", "2i", 0.3517, 0.9517, 0.2892], ["C", "2i", 0.3685, 0.8526, 0.4768], ["C", "2i", 0.3846, 0.4099, 0.3993], ["C", "2i", 0.3914, 0.7914, 0.5793], ["C", "2i", 0.4213, 0.8482, 0.3631], ["C", "2i", 0.4251, 0.6859, 0.7599], ["C", "2i", 0.4461, 0.2602, 0.6777], ["C", "2i", 0.4769, 0.6878, 0.646], ["O", "2i", 0.0668, 0.5445, 0.6529], ["O", "2i", 0.189, 0.8275, 0.0293], ["O", "2i", 0.1668, 0.1614, 0.0465], ["N", "2i", 0.0262, 0.2636, 0.5364], ["N", "2i", 0.1049, 0.0152, 0.8379], ["N", "2i", 0.266, 0.4877, 0.4386], ["N", "2i", 0.2962, 0.0375, 0.2267], ["N", "2i", 0.3334, 0.3492, 0.7088], ["N", "2i", 0.3758, 0.6875, 0.8536], ["H", "2i", 0.0762, 0.2567, 0.3022], ["H", "2i", 0.0678, 0.6193, 0.0754], ["H", "2i", 0.0509, 0.664, 0.7986], ["H", "2i", 0.155, 0.4749, 0.6826], ["H", "2i", 0.1484, 0.4233, 0.2242], ["H", "2i", 0.2129, 0.1195, 0.1133], ["H", "2i", 0.1129, 0.7384, 0.1842], ["H", "2i", 0.2891, 0.6332, 0.1053], ["H", "2i", 0.2598, 0.7884, 0.9615], ["H", "2i", 0.2546, 0.2859, 0.907], ["H", "2i", 0.3734, 0.312, 0.0204], ["H", "2i", 0.4075, 0.139, 0.9429]], "relaxed_in": "r²SCAN+rVV10", "starting_structure": "a measured one from the Crystallography Open Database"}, "values": {"magnetic_order": "ferromagnetic", "kind_of_order_is_decided_in_this_method": false, "net_moment_μB_per_formula_unit": 3.0, "magnetisation_T": 0.087, "site_moments_μB": {"Co1": 2.59, "Co2": 2.57}, "list_of_orders": [{"order": "spins opposed in none of the Co1–Co2 pairs at 7.41 Å, all at 7.59 Å and none of the Co1–Co1 pairs at 7.63 Å", "energy_meV_per_magnetic_atom": -0.3}, {"order": "spins opposed in none of the Co1–Co2 pairs at 7.41 Å, none at 7.59 Å and all of the Co1–Co1 pairs at 7.63 Å", "energy_meV_per_magnetic_atom": -0.1}, {"order": "spins opposed in all of the Co1–Co2 pairs at 7.41 Å, none at 7.59 Å and none of the Co1–Co1 pairs at 7.63 Å", "energy_meV_per_magnetic_atom": -0.1}, {"order": "parallel spins", "energy_meV_per_magnetic_atom": 0}]}, "ground_state": {"method": "r²SCAN+rVV10", "program": "dft", "energy_above_hull_meV_per_atom": 384}, "notes_on_the_results": {"notes": ["By their coarse meshes of k-points, the list's energies can be several meV off.", "Its volume ends 6% smaller than in the measured structure from which it began. The calculation leaves out thermal and zero-point expansion.", "The magnetic order is undecided, since the lowest states are too close to rank with confidence. One of them has opposed spins and no net moment, and the values are for another. The spins lie 7.4 Å or more apart and hardly couple, so they would be paramagnetic at all but the lowest temperatures.", "No state is clearly lower than this one, of those found from 11 collinear starts. The list's distances and energies, per Co, are from rougher runs with fewer k-points, on the structure relaxed from parallel spins. With the full k-points, and relaxed only where that promised a gain, the best other state lies 0.1 meV per Co lower. That is so slight that parallel spins are shown by convention. The list leaves out further states, from 0.0 up."]}}